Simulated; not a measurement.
{"formula": "Ca3Y5", "space_group": "P4/mmm", "property": "relaxed structure and formation energy", "method": {"name": "r²SCAN", "program": "dft", "known_error": "On alloys and other crystals with few anions or none in our tests, it missed measured formation enthalpies by 0.05 eV per atom and volumes by 1.5% on average. Its competing phases and elements may have used any of our builds. Put on one zero, their energies agreed within 0.13 meV per atom in nine of ten, but about one magnetic run in fifty ended in another state."}, "notes": ["A learned potential took the relaxation's first steps, and DFT finished it. No distortion of lower symmetry was looked for, except any that an order of spins or orbitals brings, so the crystal may be unstable against one.", "The hull is built from a list of measured and predicted phases of these elements, in the same method. Most of those were relaxed by a learned potential and then loosely by DFT, which in a few left the potential's cell as it was.", "In our tests the cohesive energies of 22 transition metals missed by 0.4 eV per atom on average, and a compound carries its elements' errors in proportion.", "The states at the Fermi level are averaged over about 0.1 eV.", "A label such as Ca1 counts that element's sites, in the structure's order.", "The formation energy is relative to fcc Ca and hcp Y (ferromagnetic in r²SCAN, unlike the real metal; the moments lower that metal by about 40 meV per Y atom).", "Our list of phases has no other structure of this formula, so none was compared.", "r²SCAN can give a metal moments that are too large, or that the real one lacks, and can choose the wrong order."], "values": {"formation_energy_eV_per_atom": 0.044, "energy_above_hull_meV_per_atom": 44, "cohesive_energy_eV_per_atom": 3.31, "band_gap_eV": 0.0, "states_at_fermi_level_per_eV_per_atom": 0.54, "unenhanced_sommerfeld_coefficient_mJ_per_K2_per_mol_of_atoms": 1.26, "density_g_per_cm3": 3.18, "volume_Å3_per_atom": 36.85, "magnetic_order": "antiferromagnetic", "kind_of_order_is_decided_in_this_method": true, "net_moment_μB_per_formula_unit": 0.0, "dimensions_of_bonding": 3, "is_polar": false, "nearest_neighbours_Å": {"Y–Y": 3.53, "Ca–Ca": 3.73}, "neighbours": {"Ca1": "12 Ca (4 at 3.73 and 8 at 4.02 Å) [cuboctahedron]", "Ca2": "8 Ca (4 at 3.73 and 4 at 4.02 Å) and 4 Y at 3.88 Å [cuboctahedron]", "Y1": "12 Y (8 at 3.55 and 4 at 3.73 Å) [cuboctahedron]", "Y2": "8 Y (4 at 3.53 and 4 at 3.73 Å) and 4 Ca at 3.88 Å [cuboctahedron]", "Y3": "12 Y (4 at 3.53, 4 at 3.55 and 4 at 3.73 Å) [cuboctahedron]"}, "lowest_mixture_of_other_formulas": [{"formula": "Y", "share_of_atoms": 0.625}, {"formula": "Ca", "share_of_atoms": 0.375}], "energy_above_that_mixture_meV_per_atom": 44}, "structure": {"cell": {"a": 3.726, "c": 21.231}, "sites": [["Ca", "1a", 0, 0, 0], ["Ca", "2h", 0.5, 0.5, 0.1431], ["Y", "1b", 0, 0, 0.5], ["Y", "2g", 0, 0, 0.2773], ["Y", "2h", 0.5, 0.5, 0.388]], "relaxed_in": "r²SCAN", "before_relaxation": {"source": "a calculated one from the Alexandria database", "space_group": "P4/mmm", "cell": {"a": 3.669, "c": 21.131}, "sites": [["Ca", "1a", 0, 0, 0], ["Ca", "2h", 0.5, 0.5, 0.1396], ["Y", "1b", 0, 0, 0.5], ["Y", "2g", 0, 0, 0.2696], ["Y", "2h", 0.5, 0.5, 0.3822]]}}, "run_times": {"relaxation_and_ground_state": ["The learned potential PET-MAD, first guess at the structure, which DFT may not use (8 atoms): 14 s on 4 vCPUs (Intel Xeon).", "r²SCAN single point, 6 runs (8 atoms, spin-polarised): from 45 s (144 k-points, light settings) to 2.4 min (196 k-points, light settings) on 4 vCPUs (AMD EPYC), summing to 8.8 min.", "r²SCAN single point, 3 runs (16 atoms, spin-polarised, light settings): from 26 s (81 k-points) to 34 s (98 k-points) on 16 vCPUs (AMD EPYC), summing to 89 s.", "r²SCAN relaxation (8 atoms, 128 k-points, 5 steps): 25 s on 4 vCPUs (AMD EPYC).", "r²SCAN relaxation, 7 runs (8 atoms): from 14 s (128 k-points, spin-polarised, 6 steps) to 59 s (507 k-points, spin-polarised, 4 steps) on 16 vCPUs (AMD EPYC), summing to 3.4 min.", "r²SCAN single point, 12 runs (8 atoms): from 11 s (162 k-points, light settings) to 54 s (162 k-points, spin-polarised, light settings) on 4 vCPUs (AMD EPYC), summing to 5.2 min.", "r²SCAN single point, 5 runs (16 atoms, spin-polarised, light settings): from 14 s (81 k-points) to 44 s (98 k-points) on 16 vCPUs (AMD EPYC), summing to 1.8 min.", "r²SCAN single point with band energies (8 atoms, 507 k-points, bands at 96 k-points, spin-polarised): 35 s on 16 vCPUs (AMD EPYC).", "Together these used 2.9 vCPU-hours."]}}